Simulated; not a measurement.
{"formula": "ScGa7N8", "space_group": "Cm", "property": "phonon spectrum", "method": {"name": "harmonic phonons by finite displacements in r²SCAN", "program": "The DFT code for the forces and phonopy 4.13 for the interpolation, with our own scripts for the force constants and sums", "known_error": "In our tests of r²SCAN on insulators without moments, the highest optical frequency at Γ, without any longitudinal shift, was typically 1.3% from the measured one (91 crystals) and the entropy at 298 K 1.2% (62), with nine in ten within about 6 and 4%, but one soft polar mode was 30% too low."}, "notes": ["The force constants are from frozen waves at 6 distinct wavevectors, on a superlattice that is at least 12 Å across.", "The LO–TO splitting is from Born charges and ε∞ found by perturbation theory with r²SCAN.", "The optical frequencies at Γ are without the shift of the longitudinal modes.", "The sums over the modes are given whether or not the crystal survives to each temperature, and leave out anharmonicity and thermal expansion.", "An instability between the calculated wavevectors could be missed, as could a weak one to a uniform strain.", "The Debye temperature is that of a Debye spectrum with the same mean frequency, and can lie far from the usual one, which rests on the sound waves.", "The dispersion's lines are in the reciprocal axes of the conventional cell, and run from Γ up to the wave that doubles the primitive cell. A point with * is interpolated, which is least sure for the lowest branches, and can make a real mode imaginary. At ζ = 0 the longitudinal modes have their shift for that direction.", "Wavevectors q are in the reciprocal axes of the conventional cell.", "The remaining notes are on the crystal's structure and ground state.", "The gap in r²SCAN is typically 20 to 30% too narrow, by our tests."], "values": {"has_imaginary_modes": false, "highest_frequency_cm-1": 740, "optical_frequencies_at_gamma_cm-1": [135, 141, 143, 158, 167, 167, 169, 169, 171, 177, 180, 186, 198, 238, 300, 315, 325, 329, 342, 352, 359, 509, 528, 529, 542, 549, 558, 559, 563, 564, 576, 582, 586, 592, 592, 598, 606, 624, 658, 663, 666, 675, 681, 682, 711], "highest_longitudinal_frequency_at_gamma_cm-1": 740, "frequencies_at_zone_boundary_cm-1": {"q = (0, 0, 1/2)": [96, 108, 108, 117, 145, 158, 160, 161, 172, 179, 197, 209, 211, 213, 218, 222, 231, 262, 294, 300, 307, 316, 324, 341, 516, 532, 535, 540, 554, 554, 564, 573, 576, 596, 597, 611, 614, 619, 623, 630, 649, 658, 663, 670, 676, 690, 707, 740], "q = (1, 0, 1/2)": [101, 102, 111, 111, 136, 138, 163, 167, 170, 178, 181, 184, 196, 199, 221, 231, 235, 257, 300, 300, 309, 334, 335, 355, 526, 529, 539, 545, 551, 552, 562, 568, 572, 579, 585, 591, 599, 601, 619, 631, 657, 659, 666, 677, 678, 697, 705, 720], "q = (1/2, 1/2, 0)": [110, 111, 127, 128, 153, 157, 166, 172, 188, 193, 204, 211, 212, 213, 226, 227, 229, 263, 283, 290, 295, 303, 317, 330, 526, 535, 546, 551, 553, 563, 567, 583, 585, 594, 597, 600, 607, 616, 621, 625, 648, 657, 670, 673, 679, 694, 704, 733], "q = (1/2, 1/2, 1/2)": [113, 116, 123, 127, 153, 156, 165, 173, 188, 193, 204, 211, 212, 215, 221, 226, 233, 265, 280, 292, 292, 309, 313, 329, 528, 539, 544, 550, 556, 559, 563, 580, 586, 593, 597, 604, 606, 617, 625, 630, 649, 657, 662, 678, 683, 694, 703, 730], "q = (1, 0, 0)": [137, 146, 150, 154, 160, 165, 170, 174, 175, 183, 183, 193, 228, 234, 236, 238, 261, 261, 271, 274, 274, 289, 306, 315, 537, 545, 551, 553, 562, 569, 574, 578, 588, 590, 592, 602, 609, 616, 621, 632, 643, 643, 678, 681, 690, 690, 700, 724]}, "dispersion_cm-1": {"(ζ, 0, 0)": {"ζ = 0": [0, 0, 0, 135, 141, 143, 159, 167, 167, 169, 169, 171, 177, 180, 186, 198, 238, 300, 315, 325, 329, 342, 352, 359, 521, 529, 542, 546, 557, 558, 563, 564, 575, 581, 583, 586, 592, 593, 606, 624, 658, 663, 666, 675, 681, 681, 711, 733], "ζ = 1/2*": [82, 91, 138, 143, 150, 152, 159, 160, 170, 173, 180, 186, 198, 200, 214, 216, 224, 290, 295, 305, 308, 321, 337, 341, 531, 534, 544, 544, 556, 562, 563, 568, 577, 580, 590, 599, 602, 605, 616, 624, 657, 658, 667, 678, 680, 690, 709, 728], "ζ = 1": [137, 146, 150, 154, 160, 165, 170, 174, 175, 183, 183, 193, 228, 234, 236, 238, 261, 261, 271, 274, 274, 289, 306, 315, 537, 545, 551, 553, 562, 569, 574, 578, 588, 590, 592, 602, 609, 616, 621, 632, 643, 643, 678, 681, 690, 690, 700, 724]}, "(0, ζ, 0)": {"ζ = 0": [0, 0, 0, 135, 141, 143, 159, 167, 167, 169, 169, 171, 177, 180, 186, 198, 238, 300, 315, 325, 329, 342, 352, 359, 509, 528, 539, 549, 556, 559, 563, 563, 576, 581, 586, 590, 592, 594, 598, 625, 658, 663, 666, 675, 681, 682, 711, 737], "ζ = 1/2*": [97, 105, 150, 159, 161, 164, 171, 177, 182, 185, 187, 193, 201, 202, 215, 224, 251, 276, 284, 287, 291, 313, 317, 322, 527, 542, 554, 557, 559, 568, 574, 580, 584, 586, 590, 599, 604, 611, 619, 624, 649, 662, 665, 678, 682, 698, 701, 731], "ζ = 1": [137, 146, 150, 154, 160, 165, 170, 174, 175, 183, 183, 193, 228, 234, 236, 238, 261, 261, 271, 274, 274, 289, 306, 315, 537, 545, 551, 553, 562, 569, 574, 578, 588, 590, 592, 602, 609, 616, 621, 632, 643, 643, 678, 681, 690, 690, 700, 724]}, "(0, 0, ζ)": {"ζ = 0": [0, 0, 0, 135, 141, 143, 159, 167, 167, 169, 169, 171, 177, 180, 186, 198, 238, 300, 315, 325, 329, 342, 352, 359, 509, 529, 542, 544, 558, 558, 563, 564, 576, 581, 582, 586, 592, 592, 606, 624, 657, 663, 666, 675, 681, 681, 711, 740], "ζ = 1/4*": [55, 57, 110, 128, 149, 153, 156, 161, 163, 165, 178, 189, 193, 194, 200, 207, 250, 276, 305, 314, 319, 332, 339, 351, 511, 532, 541, 545, 556, 557, 565, 568, 577, 580, 591, 594, 602, 605, 612, 632, 652, 663, 664, 674, 679, 687, 709, 739], "ζ = 1/2": [96, 108, 108, 117, 145, 158, 160, 161, 172, 179, 197, 209, 211, 213, 218, 222, 231, 262, 294, 300, 307, 316, 324, 341, 516, 532, 535, 540, 554, 554, 564, 573, 576, 596, 597, 611, 614, 619, 623, 630, 649, 658, 663, 670, 676, 690, 707, 740]}}, "density_of_states": {"bin_width_cm-1": 40, "percent_of_modes": [0, 1, 3, 10, 13, 8, 4, 8, 4, 0, 0, 0, 0, 11, 13, 9, 9, 6, 2]}, "mean_frequency_cm-1": 412, "mean_frequency_by_element_cm-1": {"Sc": 312, "Ga": 236, "N": 578}, "debye_temperature_of_the_mean_frequency_K": 790, "widest_gap_cm-1": 150, "branch_groups": [{"branches": 24, "range_cm-1": [0, 359], "kinetic_energy_percent": {"Ga": 81, "Sc": 10}}, {"branches": 23, "range_cm-1": [509, 711], "kinetic_energy_percent": {"N": 92}}, {"branches": 1, "range_cm-1": [719, 740], "kinetic_energy_percent": {"N": 86}}], "zero_point_energy_meV_per_atom": 76.6, "vibrational_free_energy_meV_per_atom": {"50 K": 77, "100 K": 76, "200 K": 69, "298 K": 55, "600 K": -20, "1000 K": -174}, "vibrational_entropy_J_per_K_mol_atoms": {"50 K": 0.6, "100 K": 3.4, "200 K": 10.1, "298 K": 16.3, "600 K": 30.7, "1000 K": 42.6}, "isochoric_heat_capacity_J_per_K_mol_atoms": {"50 K": 1.9, "100 K": 6.5, "200 K": 13.3, "298 K": 17.7, "600 K": 22.6, "1000 K": 24.1}, "isochoric_specific_heat_at_298_K_J_per_g_K": 0.439, "mean_on_site_force_constant_N_per_m": {"Sc": 329, "Ga": 286, "N": 290}, "rms_displacement_along_one_axis_at_298_K_Å": {"Sc": 0.063, "Ga": 0.06, "N": 0.065}, "rms_displacement_along_one_axis_at_0_K_Å": {"Sc": 0.04, "Ga": 0.035, "N": 0.049}, "rms_displacement_by_axis_at_298_K_Å": {"Sc": {"a": 0.067, "b": 0.062, "c": 0.064}, "Ga": {"a": 0.061, "b": 0.06, "c": 0.06}, "N": {"a": 0.065, "b": 0.065, "c": 0.065}}}, "structure": {"cell": {"a": 10.434, "b": 6.445, "c": 7.64, "beta": 133}, "sites": [["Sc", "2a", 0, 0, 0], ["Ga", "2a", 0.0884, 0, 0.6671], ["Ga", "2a", 0.504, 0, 0.0043], ["Ga", "2a", 0.5812, 0, 0.6645], ["Ga", "4b", 0.2518, 0.2526, 0.5012], ["Ga", "4b", 0.338, 0.248, 0.1709], ["N", "2a", 0.1984, 0, 0.9997], ["N", "2a", 0.2771, 0, 0.6679], ["N", "2a", 0.6937, 0, 0.0023], ["N", "2a", 0.7623, 0, 0.6538], ["N", "4b", 0.027, 0.2599, 0.1763], ["N", "4b", 0.4406, 0.2518, 0.5021]], "relaxed_in": "r²SCAN", "starting_structure": "an ordered model of a disordered alloy, made by putting other elements into a structure from the Materials Project or the Crystallography Open Database and relaxing it with the learned potential PET-OMat"}, "ground_state": {"method": "r²SCAN", "program": "dft", "energy_above_hull_meV_per_atom": 71, "magnetic_order": "none"}, "notes_on_the_results": {"notes": ["The zone's boundary is listed only where a wave doubles the cell. The softest mode there has 80% of its kinetic energy on Ga and 15% on N, and moves the atoms mostly along b."]}, "run_times": {"this_property": ["r²SCAN single point (16 atoms, 128 k-points): 20 s on 4 vCPUs (AMD EPYC).", "r²SCAN single point, 236 runs: from 7 s (16 atoms, 128 k-points) to 31 s (32 atoms, 64 k-points) on 16 vCPUs (AMD EPYC), summing to 75 min.", "r²SCAN DFPT permittivity and Born charges with their ground state (16 atoms, 96 k-points, further k-points of its own for the field's response): 75 s on 4 vCPUs (AMD EPYC 9R45).", "phonopy, phonon spectrum and thermal properties from given force constants (16 atoms): 7 s on 4 vCPUs (AMD EPYC).", "phonopy, phonon density of states from given force constants (16 atoms): 14 s on 4 vCPUs (Intel Xeon).", "phonopy, phonon dispersion from given force constants (16 atoms): 1 s on 4 vCPUs (Intel Xeon).", "Together these used 20 vCPU-hours."]}}